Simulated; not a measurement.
{"formula": "AgMgF6", "space_group": "P-1", "property": "magnetocrystalline anisotropy and orbital moments", "method": {"name": "r²SCAN with spin–orbit coupling, by second variation with a local stand-in for r²SCAN's exchange–correlation kernel in the spins' response", "program": "dft", "known_error": "Our tests hardly cover such a crystal, and so don't give its error."}, "notes": ["These values belong to the calculated collinear order, which may well not be the real one, and another order would have others.", "Orbital moments are means over a site's atoms, within atomic spheres, in second variation, and positive where parallel to the atom's spin.", "With 4d and 5d ions we have set three insulators against measurements, whose sizes are uncertain by a factor of two or three. For SrRu₂O₆ and NaOsO₃ r²SCAN gave the measured easy axis, but a smaller size, by up to about five times, or fifteen with canting left out. For (NH₄)₂ReF₆, with rubidium standing in for its ammonium, it gave about twice the size that a powder's susceptibility suggests, and the other sign.", "The finest k-mesh has 640 points, with 115 empty bands and a smearing of 0.05 eV.", "The anisotropy is for 0 K, and includes the dipolar energy. We haven't tested the orbital moments against measurements.", "An element's sites are numbered as they come in the structure.", "The remaining notes are on the crystal's structure and ground state.", "r²SCAN can choose the wrong magnetic order, or give one to a crystal that really has none."], "caution": "Some of these results are doubtful; see the notes after them.", "values": {"anisotropy_constant_MJ_per_m3": 0.36, "anisotropy_energy_meV_per_magnetic_atom": 0.22, "easy_axis": "[−0.66 1 −0.65]", "hard_axis": "[0.20 1 0.45]", "direction_is_clear_of_the_known_error": null, "orbital_moments_μB": {"spins along [−0.66 1 −0.65]": {"Ag": 0.006, "F1": 0.001, "F2": 0.0}, "spins along [1 0 −0.81]": {"Ag": 0.073, "F1": -0.003, "F2": -0.004}}}, "structure": {"cell": {"a": 4.933, "b": 4.966, "c": 5.364, "alpha": 64.53, "beta": 62.91, "gamma": 61.71}, "sites": [["Ag", "1a", 0, 0, 0], ["Mg", "1h", 0.5, 0.5, 0.5], ["F", "2i", 0.0934, 0.7613, 0.7493], ["F", "2i", 0.2545, 0.5936, 0.2582], ["F", "2i", 0.3886, 0.1028, 0.7552]], "relaxed_in": "r²SCAN", "starting_structure": "a calculated one from the Alexandria database"}, "ground_state": {"method": "r²SCAN", "program": "dft", "energy_above_hull_meV_per_atom": 32, "magnetic_order": "antiferromagnetic", "kind_of_order_is_decided_in_this_method": false}, "notes_on_the_results": {"notes": ["In the calculated order, spins are opposed in all of the Ag–Ag pairs at 4.93 Å and in all at 4.97 Å. The real crystal's pattern can be another.", "These values may be far off, even in sign, since it is an insulator whose Ag has 4 of one spin's d orbitals, and 3 of the other's, over 80% full.", "Spin–orbit coupling is added to the collinear state by second variation. In r²SCAN the spin moments within atomic spheres are Ag ±0.41, F2 ±0.22, F3 ±0.04 μB. Without spin–orbit coupling, and on a rough k-mesh, the gap is about 0.7 eV.", "The easiest direction comes out as [−0.66 1 −0.65]. Spins along [1 0 −0.81] cost 0.220 meV per magnetic atom more, and along [0.20 1 0.45], the hardest, 0.241. The barrier between the first two is K = 0.356 MJ/m³. In our tests on insulators semilocal functionals have missed by as much as this K, so which direction is easiest is in some doubt.", "In meV per magnetic atom, the energy along [1 0 −0.81] less that along [−0.66 1 −0.65] is made of +0.218 from spin–orbit coupling in second variation and +0.003 from the dipolar fields of every atom's moment, an anion's too (without a sample's shape). Half the change in each element's spin–orbit energy is Ag +0.245, Mg +0.000, F −0.014. That splits what two elements cause together equally between them, and would add up to the first part if second order were exact.", "The remaining notes are on the crystal's structure and ground state.", "The magnetic order is undecided, since the lowest states are too close to rank with confidence.", "The gap depends on the order: in r²SCAN and on the same k-points, another state, with a net moment of 1.0 μB per formula unit, has a gap that is 0.05 eV narrower.", "Without a U, the gap in r²SCAN of a compound with moments on an open d shell can be several times too narrow."]}, "run_times": {"this_property": ["r²SCAN single point with force-theorem magnetic anisotropy, 2 runs (16 atoms, 80 k-points, spin-polarised): 35 s and 2.5 min (640-point k-mesh for the non-self-consistent bands) on 16 vCPUs (AMD EPYC).", "pymatgen, Ewald sums of magnetic dipoles: 1 s on 4 vCPUs (AMD EPYC).", "Together these used 49 vCPU-minutes."]}}